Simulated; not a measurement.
{"formula": "Sc3NiRu2", "space_group": "Cmmm", "property": "optical response and colour of a metal", "method": {"name": "r²SCAN", "program": "dft", "known_error": "In our tests on 21 metals, its reflectance near 633 nm missed the measured one by 4 percentage points in the median, but by 19 to 28 in copper, TiN and AuAl₂, and in an earlier test by 38 in VN."}, "notes": ["The spectrum is that of independent particles, without local fields or spin–orbit coupling. The free electrons' damping isn't calculated, but taken as 0.1 eV. The transitions between bands are smeared by 0.1 eV, and their lifetimes, which would smooth peaks and dips, are left out.", "A reflectance is a flat surface's at normal incidence, and the colour is that of its mirror reflection in daylight. They and ε are means over polarisations. The film is free-standing and has that mean ε, and the sunlight is AM1.5G. The sphere is far smaller than the wavelength, and a value for a range is a mean over photon energy. The dip is the lowest clear local minimum from 390 to 750 nm, and its place is only rough.", "The lowest plasmon is taken as the first energy at which ε₁ rises through zero with an ε₂ under 2, or under 5 if that zero is sharp. The strongest peak of energy loss can lie far higher. Over 8 eV ε₁ often grazes zero, so the plasmon can be many eV wide, and another zero could have counted. Its energy hasn't been tested against measurement."], "values": {"unscreened_plasma_energy_of_free_electrons_eV": 5.2, "least_unscreened_plasma_energy_over_polarisations_eV": 5.0, "polarisation_of_plasmon_and_onset": "none, as they are those of the mean ε", "lowest_plasmon_eV": 11.69, "interband_onset_eV": null, "reflectance_percent": {"450 nm": 38, "550 nm": 43, "633 nm": 43, "650 nm": 44}, "permittivity_at_633_nm": {"ε1": 1.2, "ε2": 12}, "dip_in_reflectance": {"wavelength_nm": 440, "reflectance_percent": 38}, "interband_ε2": {"0.5 eV": 57, "0.75 eV": 40, "1 eV": 35, "1.25 eV": 17, "1.5 eV": 13, "2 eV": 12, "3 eV": 12, "5 eV": 13}, "colour_CIELAB": {"L*": 71, "a*": -1, "b*": 4, "C*": 4}, "sunlight_absorbed_by_an_opaque_piece_percent": 43, "daylight_through_a_10_nm_film_percent": 34, "width_of_hyperbolic_range_eV": 0.0, "absorption_of_a_small_sphere_in_water_um2_per_um3": {"400 to 700 nm": 16, "700 to 1350 nm": 7.4}, "mean_interband_ε2_from_800_to_2500_nm": 30}, "structure": {"cell": {"a": 4.488, "b": 13.394, "c": 3.203}, "sites": [["Sc", "2a", 0, 0, 0], ["Sc", "4i", 0, 0.3318, 0], ["Ni", "2c", 0.5, 0, 0.5], ["Ru", "4j", 0, 0.1642, 0.5]], "relaxed_in": "r²SCAN", "starting_structure": "a calculated one from the Alexandria database"}, "ground_state": {"method": "r²SCAN", "program": "dft", "energy_above_hull_meV_per_atom": 0, "magnetic_order": "none"}, "notes_on_the_results": {"notes": ["The free electrons' plasma energy is 5.20 eV (5.4 along a, 5.2 along b and 5.0 along c). The mean ε₁ first rises through zero at 1.89 eV, but with an ε₂ of 12 that is too damped to count as a plasmon. The lowest zero that is sharp, or has little loss, is the plasmon at 11.69 eV.", "Up to 8 eV, the mean ε₂ of the transitions between bands has a local peak of 19 at 4.0 eV. It is already over 1 at 0.3 eV, the lowest energy that is looked at, so no onset is given. A clear window, in which it stays under 1 just above the plasmon, is looked for only where the plasmon lies under 5 eV.", "Between 0.5 and 5 eV, a small sphere of it in water absorbs with its most prominent peak at 2.54 eV, where its cross-section for each volume is 17 μm² per μm³ and ε is 2.5 + 12i for the polarisation that absorbs most. By 5 eV that cross-section has risen further, to 41. The sphere's plasmon needs ε₁ near −3.5 and a small ε₂.", "From 1.78 eV to 1.96 eV, ε₁ is negative for one polarisation and positive for another, and that is the widest of several such stretches. But to count as hyperbolic it has to be larger in size than ε₂ in both, and no such range is 0.05 eV wide. Within that stretch it comes nearest at 1.89 eV, where ε is −0.10 + 11i along a, −1.6 + 12i along b and 1.8 + 12i along c."]}, "run_times": {"this_property": ["r²SCAN single point with independent-particle optics (6 atoms, 640 k-points, 160-point k-mesh for the optics, 103 bands, k·p interpolation between the k-points): 57 s on 4 vCPUs (AMD EPYC)."]}}